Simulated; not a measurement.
{"formula": "YAu", "space_group": "Pm-3m", "property": "formation and cohesive energy", "units": {"formation energy": "eV per atom", "cohesive energy": "eV per atom"}, "notes": ["The measured volume is a single paper's, mostly at room temperature, and other papers' can differ from it by 1 or 2%.", "These energies are for 0 K, without zero-point motion, and without spin–orbit coupling unless their method names it.", "The starting structure is a measured one from the Crystallography Open Database, with 2 atoms in the primitive cell.", "A method without structure_from relaxed the crystal itself. Its time sums all of its runs on this crystal, with any search of magnetic orders. A method with structure_from starts from that ground state, whose runs its time leaves out, and so does one with relaxed_again_from, which then relaxes the crystal by its own method. Runs on elements and free atoms, which many crystals share, are mostly left out too. Machines differ, so like runs' times can differ severalfold. K-points are counted before symmetry."], "notes_on_several_methods": [{"methods": ["r²SCAN", "r²SCAN, corrected for spin–orbit coupling"], "note": "Its formation energy is from hcp Y (space group P6_3/mmc, ferromagnetic in r²SCAN, unlike the real metal; the moments lower it by about 40 meV per atom) and fcc Au (space group Fm-3m)."}], "calculated": {"learned potentials": [{"method": "MACE-MPA-0 (a learned potential that was trained on PBE), at its own relaxed structure and not DFT's", "program": "UPET 0.3.1; MACE 0.3.16; ASE 3.30", "values": {"formation energy": -0.866}, "vCPU_hours": 0.32, "longest_run": "The learned potentials MACE-MPA-0, PET-MAD, PET-OMat and PET-OMATPES, relaxation in each (34 atoms): 34 s on 4 vCPUs (Intel Xeon)", "time_is_shared_with": ["PET-MAD", "PET-OMATPES", "PET-OMat"]}, {"method": "PET-MAD (a learned potential that was trained on r²SCAN), at its own relaxed structure and not DFT's", "program": "UPET 0.3.1; MACE 0.3.16; ASE 3.30", "values": {"formation energy": -0.918}, "vCPU_hours": 0.32, "longest_run": "The learned potentials MACE-MPA-0, PET-MAD, PET-OMat and PET-OMATPES, relaxation in each (34 atoms): 34 s on 4 vCPUs (Intel Xeon)", "time_is_shared_with": ["PET-OMATPES", "PET-OMat", "MACE-MPA-0"]}, {"method": "PET-OMat (a learned potential that was trained on PBE), at its own relaxed structure and not DFT's", "program": "UPET 0.3.1; MACE 0.3.16; ASE 3.30", "values": {"formation energy": -0.886}, "vCPU_hours": 0.32, "longest_run": "The learned potentials MACE-MPA-0, PET-MAD, PET-OMat and PET-OMATPES, relaxation in each (34 atoms): 34 s on 4 vCPUs (Intel Xeon)", "time_is_shared_with": ["PET-MAD", "PET-OMATPES", "MACE-MPA-0"]}, {"method": "PET-OMATPES (a learned potential that was trained on r²SCAN), at its own relaxed structure and not DFT's", "program": "UPET 0.3.1; MACE 0.3.16; ASE 3.30", "values": {"formation energy": -0.947}, "vCPU_hours": 0.32, "longest_run": "The learned potentials MACE-MPA-0, PET-MAD, PET-OMat and PET-OMATPES, relaxation in each (34 atoms): 34 s on 4 vCPUs (Intel Xeon)", "time_is_shared_with": ["PET-MAD", "PET-OMat", "MACE-MPA-0"]}], "the local density approximation": [{"method": "LDA", "program": "our DFT code", "notes": ["Its PAW files were made for PBE, and in tests two programs' LDA formation energies typically differed by 0.01 eV per atom, and by 0.02 in oxides."], "values": {"formation energy": -0.896}, "volume_above_measured_percent": -3.7, "vCPU_hours": 0.031, "longest_run": "Our DFT code, LDA relaxation (2 atoms, 5,324 k-points, 4 steps): 5 s on 4 vCPUs (AMD EPYC)"}], "GGAs": [{"method": "BLYP", "program": "our DFT code", "values": {"formation energy": -0.989}, "volume_above_measured_percent": 8.9, "vCPU_hours": 0.03, "longest_run": "Our DFT code, BLYP relaxation (2 atoms, 2,048 k-points, 6 steps): 5 s on 4 vCPUs (AMD EPYC)"}, {"method": "PBE", "program": "VASP 6.6.1", "values": {"formation energy": -0.877}, "volume_above_measured_percent": 4.0}, {"method": "PBE", "program": "our DFT code", "values": {"formation energy": -0.876}, "volume_above_measured_percent": 4.0, "vCPU_hours": 0.033, "longest_run": "Our DFT code, PBE single point (4 atoms, 864 k-points, spin-polarised, light settings): 5 s on 4 vCPUs (AMD EPYC)"}, {"method": "PBEsol", "program": "our DFT code", "values": {"formation energy": -0.869}, "volume_above_measured_percent": -0.7, "vCPU_hours": 0.032, "longest_run": "Our DFT code, PBEsol relaxation (2 atoms, 4,394 k-points, 4 steps): 5 s on 4 vCPUs (AMD EPYC)"}, {"method": "PBEsol", "program": "VASP 6.6.1", "values": {"formation energy": -0.869}, "volume_above_measured_percent": -0.8}, {"method": "revPBE", "program": "our DFT code", "values": {"formation energy": -0.867}, "volume_above_measured_percent": 6.2, "vCPU_hours": 0.031, "longest_run": "Our DFT code, revPBE relaxation (2 atoms, 4,394 k-points, 4 steps): 5 s on 4 vCPUs (AMD EPYC)"}, {"method": "RPBE", "program": "our DFT code", "values": {"formation energy": -0.864}, "volume_above_measured_percent": 7.0, "vCPU_hours": 0.03, "longest_run": "Our DFT code, RPBE relaxation (2 atoms, 4,394 k-points, 4 steps): 5 s on 4 vCPUs (AMD EPYC)"}], "GGAs with dispersion forces": [{"method": "BEEF-vdW", "program": "VASP 6.6.1", "values": {"formation energy": -0.844}, "volume_above_measured_percent": 5.9}, {"method": "optB86b-vdW", "program": "VASP 6.6.1", "values": {"formation energy": -0.908}, "volume_above_measured_percent": 1.1}, {"method": "PBE+D3", "program": "our DFT code", "values": {"formation energy": -0.869}, "volume_above_measured_percent": 0.0, "vCPU_hours": 0.034, "longest_run": "Our DFT code, PBE+D3 relaxation (2 atoms, 2,048 k-points, 5 steps): 4 s on 4 vCPUs (AMD EPYC)"}, {"method": "rev-vdW-DF2", "program": "VASP 6.6.1", "values": {"formation energy": -0.913}, "volume_above_measured_percent": 1.5}, {"method": "revPBE+D3", "program": "our DFT code", "values": {"formation energy": -0.842}, "volume_above_measured_percent": -1.3, "vCPU_hours": 0.036, "longest_run": "Our DFT code, revPBE+D3 relaxation (2 atoms, 4,394 k-points, 4 steps): 5 s on 4 vCPUs (AMD EPYC)"}, {"method": "rVV10", "program": "VASP 6.6.1", "values": {"formation energy": -0.882}, "volume_above_measured_percent": 5.8}, {"method": "vdW-DF-cx", "program": "VASP 6.6.1", "values": {"formation energy": -0.896}, "volume_above_measured_percent": -0.4}, {"method": "vdW-DF2", "program": "VASP 6.6.1", "values": {"formation energy": -0.966}, "volume_above_measured_percent": 11.6}, {"method": "vdW-DF3-opt2", "program": "VASP 6.6.1", "values": {"formation energy": -0.915}, "volume_above_measured_percent": 1.0}, {"method": "BEEF-vdW, with its ensemble's spread", "program": "VASP 6.6.1", "relaxed_again_from": "r²SCAN", "uncertainty_of_the_calculation": {"formation energy": 0.16}, "values": {"formation energy": -0.844}}], "meta-GGAs": [{"method": "LAK", "program": "VASP 6.6.1", "notes": ["Its formation energy is from hcp Y (space group P6_3/mmc, ferromagnetic in LAK, unlike the real metal) and fcc Au (space group Fm-3m)."], "values": {"formation energy": -0.823}, "volume_above_measured_percent": 7.3}, {"method": "MS2", "program": "VASP 6.6.1", "notes": ["Its formation energy is from hcp Y (space group P6_3/mmc, ferromagnetic in MS2, unlike the real metal) and fcc Au (space group Fm-3m)."], "values": {"formation energy": -0.855}, "volume_above_measured_percent": 0.9}, {"method": "r²SCAN", "program": "our DFT code", "values": {"formation energy": -0.916, "cohesive energy": 4.69}, "volume_above_measured_percent": 2.2, "vCPU_hours": 0.058, "longest_run": "Our DFT code, r²SCAN single point (4 atoms, 864 k-points, spin-polarised, light settings): 9 s on 4 vCPUs (AMD EPYC)"}, {"method": "r²SCAN", "program": "VASP 6.6.1", "values": {"formation energy": -0.917, "cohesive energy": 4.68}, "volume_above_measured_percent": 2.2}, {"method": "r²SCAN", "program": "ABINIT 10.8.3", "values": {"formation energy": -0.924}, "volume_above_measured_percent": 2.2}, {"method": "r²SCAN+D3", "program": "our DFT code", "notes": ["Its formation energy is from hcp Y (space group P6_3/mmc, ferromagnetic in r²SCAN+D3, unlike the real metal; the moments lower it by about 40 meV per atom) and fcc Au (space group Fm-3m)."], "values": {"formation energy": -0.917}, "volume_above_measured_percent": 0.5, "vCPU_hours": 0.059, "longest_run": "Our DFT code, r²SCAN+D3 single point (4 atoms, 864 k-points, spin-polarised, light settings): 9 s on 4 vCPUs (AMD EPYC)"}, {"method": "r²SCAN+D4", "program": "our DFT code", "notes": ["Its formation energy is from hcp Y (space group P6_3/mmc, ferromagnetic in r²SCAN+D4, unlike the real metal; the moments lower it by about 40 meV per atom) and fcc Au (space group Fm-3m)."], "values": {"formation energy": -0.911}, "volume_above_measured_percent": 1.2, "vCPU_hours": 0.058, "longest_run": "Our DFT code, r²SCAN+D4 single point (4 atoms, 864 k-points, spin-polarised, light settings): 10 s on 4 vCPUs (AMD EPYC)"}, {"method": "r²SCAN+rVV10", "program": "our DFT code", "notes": ["Its formation energy is from hcp Y (space group P6_3/mmc, ferromagnetic in r²SCAN+rVV10, unlike the real metal; the moments lower it by about 40 meV per atom) and fcc Au (space group Fm-3m)."], "values": {"formation energy": -0.903, "cohesive energy": 4.98}, "volume_above_measured_percent": 0.8, "vCPU_hours": 0.074, "longest_run": "Our DFT code, r²SCAN+rVV10 single point (4 atoms, 864 k-points, spin-polarised, light settings): 10 s on 4 vCPUs (AMD EPYC)"}, {"method": "SCAN", "program": "VASP 6.6.1", "notes": ["Its formation energy is from hcp Y (space group P6_3/mmc, ferromagnetic in SCAN, unlike the real metal) and fcc Au (space group Fm-3m)."], "values": {"formation energy": -1.115}, "volume_above_measured_percent": 0.0}, {"method": "r²SCAN+rVV10, corrected for spin–orbit coupling", "program": "our DFT code", "structure_from": "r²SCAN+rVV10", "spin_orbit_shift_from": {"formation energy": "r²SCAN+rVV10+SOC in our DFT code", "cohesive energy": "r²SCAN+rVV10+SOC in our DFT code"}, "notes": ["Its formation energy is from hcp Y (space group P6_3/mmc, ferromagnetic in r²SCAN+rVV10, unlike the real metal; the moments lower it by about 40 meV per atom) and fcc Au (space group Fm-3m)."], "values": {"formation energy": -0.931}, "vCPU_hours": 0.031, "longest_run": "Our DFT code, r²SCAN+rVV10+SOC single point with density of states (2 atoms, 3,456 k-points): 7 s on 16 vCPUs (AMD EPYC)"}, {"method": "r²SCAN, corrected for spin–orbit coupling", "program": "our DFT code", "structure_from": "r²SCAN", "spin_orbit_shift_from": {"formation energy": "r²SCAN+SOC in our DFT code", "cohesive energy": "r²SCAN+SOC in our DFT code"}, "values": {"formation energy": -0.945}, "vCPU_hours": 0.022, "longest_run": "Our DFT code, r²SCAN+SOC single point with density of states (2 atoms, 3,456 k-points): 20 s on 4 vCPUs (AMD EPYC)"}], "hybrid functionals": [{"method": "B3LYP", "program": "our DFT code", "notes": ["Its formation energy is from hcp Y (space group P6_3/mmc, antiferromagnetic in the lowest state that our search found in B3LYP, unlike the real metal) and fcc Au (space group Fm-3m)."], "values": {"formation energy": -0.994}, "volume_above_measured_percent": 6.7, "vCPU_hours": 1.8, "longest_run": "Our DFT code, B3LYP relaxation (2 atoms, 11×11×11 k-mesh, 5 steps): 6.5 min on 16 vCPUs (Intel Xeon)"}, {"method": "HSE06", "program": "our DFT code", "notes": ["Its formation energy is from hcp Y (space group P6_3/mmc, ferromagnetic in the lowest state that our search found in HSE06, unlike the real metal; the moments lower it by about 50 meV per atom) and fcc Au (space group Fm-3m)."], "values": {"formation energy": -0.874}, "volume_above_measured_percent": 2.9, "vCPU_hours": 0.44, "longest_run": "Our DFT code, HSE06 relaxation (2 atoms, 11×11×11 k-mesh, 4 steps): 84 s on 16 vCPUs (AMD EPYC)"}, {"method": "HSE06", "program": "VASP 6.6.1", "notes": ["Its formation energy is from hcp Y (space group P6_3/mmc, ferromagnetic in the lowest state that our search found in HSE06, unlike the real metal; the moments lower it by about 50 meV per atom) and fcc Au (space group Fm-3m)."], "values": {"formation energy": -0.867}, "volume_above_measured_percent": 2.8}, {"method": "HSE06+D3", "program": "our DFT code", "notes": ["Its formation energy is from hcp Y (space group P6_3/mmc, antiferromagnetic in the lowest state that our search found in HSE06+D3, unlike the real metal) and fcc Au (space group Fm-3m)."], "values": {"formation energy": -0.897}, "volume_above_measured_percent": -2.6, "vCPU_hours": 0.48, "longest_run": "Our DFT code, HSE06+D3 relaxation (2 atoms, 11×11×11 k-mesh, 5 steps): 90 s on 16 vCPUs (AMD EPYC)"}, {"method": "HSEsol", "program": "our DFT code", "notes": ["Its formation energy is from hcp Y (space group P6_3/mmc, ferromagnetic in the lowest state that our search found in HSEsol, unlike the real metal) and fcc Au (space group Fm-3m)."], "values": {"formation energy": -0.886}, "volume_above_measured_percent": -0.2, "vCPU_hours": 0.79, "longest_run": "Our DFT code, HSEsol relaxation (2 atoms, 11×11×11 k-mesh, 5 steps): 2.8 min on 16 vCPUs (AMD EPYC)"}, {"method": "PBE0", "program": "our DFT code", "notes": ["Its formation energy is from hcp Y (space group P6_3/mmc, ferromagnetic in the lowest state that our search found in PBE0, unlike the real metal) and fcc Au (space group Fm-3m)."], "values": {"formation energy": -0.863}, "volume_above_measured_percent": 2.9, "vCPU_hours": 0.42, "longest_run": "Our DFT code, PBE0 relaxation (2 atoms, 11×11×11 k-mesh, 4 steps): 81 s on 16 vCPUs (AMD EPYC)"}, {"method": "r²SCAN0", "program": "our DFT code", "notes": ["Its formation energy is from hcp Y (space group P6_3/mmc, antiferromagnetic in the lowest state that our search found in r²SCAN0, unlike the real metal) and fcc Au (space group Fm-3m)."], "values": {"formation energy": -0.907}, "volume_above_measured_percent": 1.8, "vCPU_hours": 0.59, "longest_run": "Our DFT code, r²SCAN0 relaxation (2 atoms, 11×11×11 k-mesh, 4 steps): 2.0 min on 16 vCPUs (Intel Xeon)"}, {"method": "r²SCANh", "program": "our DFT code", "notes": ["Its formation energy is from hcp Y (space group P6_3/mmc, ferromagnetic in the lowest state that our search found in r²SCANh, unlike the real metal; the moments lower it by about 75 meV per atom) and fcc Au (space group Fm-3m)."], "values": {"formation energy": -0.914}, "volume_above_measured_percent": 2.0, "vCPU_hours": 0.38, "longest_run": "Our DFT code, r²SCANh relaxation (2 atoms, 11×11×11 k-mesh, 4 steps): 72 s on 16 vCPUs (AMD EPYC)"}, {"method": "HSE06, corrected for spin–orbit coupling", "program": "our DFT code", "structure_from": "HSE06", "spin_orbit_shift_from": {"formation energy": "r²SCAN+SOC in our DFT code"}, "notes": ["Its formation energy is from hcp Y (space group P6_3/mmc, ferromagnetic in the lowest state that our search found in HSE06, unlike the real metal; the moments lower it by about 50 meV per atom) and fcc Au (space group Fm-3m)."], "values": {"formation energy": -0.903}, "vCPU_hours": 0.017, "longest_run": "Our DFT code, r²SCAN+SOC single point with density of states (2 atoms, 2,916 k-points): 15 s on 4 vCPUs (AMD EPYC)"}], "the RPA": [{"method": "RPA", "program": "VASP 6.6.1", "structure_from": "r²SCAN", "uncertainty_of_the_calculation": {"formation energy": 0.03, "cohesive energy": 0.15}, "notes": ["The RPA's orbitals, r²SCAN's and not PBEsol's, were chosen here partly because they matched measured energies and volumes slightly better, in tests that may have included this crystal."], "values": {"formation energy": -0.86, "cohesive energy": 4.63}}]}, "without_a_value": [{"methods": ["AM05 in VASP"], "why": "Our set-up doesn't run it."}, {"methods": ["optB88-vdW in VASP"], "why": "Our set-up doesn't run it."}, {"methods": ["revTPSS in VASP"], "why": "It gave no result. The electrons did not reach self-consistency."}, {"methods": ["r²SCAN-L in VASP"], "why": "Our set-up doesn't run it."}, {"methods": ["OFR2 in VASP"], "why": "Our set-up doesn't run it."}, {"methods": ["AFQMC on cohesion, on r²SCAN in our DFT code"], "why": "Our set-up doesn't run it: As it's set up here, AFQMC walks closed shells at one k-point, so it takes only an insulator without moments, and this crystal isn't one."}, {"methods": ["diffusion Monte Carlo on cohesion, on r²SCAN in our DFT code"], "why": "Our set-up doesn't run it: As it's set up here, diffusion Monte Carlo takes only an insulator without moments, and this crystal isn't one."}]}